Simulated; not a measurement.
{"formula": "PbTcBr6", "space_group": "C2/m", "property": "magnetic ground state among collinear orders", "method": {"name": "r²SCAN+rVV10", "program": "dft", "known_error": "On insulators without a U in our tests, it told rightly whether a magnet has a net moment or is an antiferromagnet in 124 of 135, missed measured ordered moments by 0.4 μB on average, and gave an order to 9 of 22 that really have none. Its competing phases and elements may have used any of our builds. Put on one zero, their energies agreed within 0.13 meV per atom in nine of ten, but about one magnetic run in fifty ended in another state."}, "notes": ["The moments are spins alone, and a site's is that within a sphere whose radius is about 0.4 of its atom's shortest bond. That holds only a third to three quarters of a 4d or 5d ion's spin.", "A label such as Br1 counts that element's sites, in the structure's order.", "The values with spin–orbit coupling rest on a further run, with no atom moved and the spins started along c. All the others leave it out.", "Without a U, the gap in r²SCAN+rVV10 of a compound with moments on an open d shell can be several times too narrow."], "caution": "Some of these results are doubtful; see the notes after them.", "structure": {"cell": {"a": 8.368, "b": 9.988, "c": 7.453, "beta": 116.74}, "sites": [["Pb", "2a", 0, 0, 0], ["Tc", "2c", 0, 0, 0.5], ["Br", "4i", 0.2741, 0, 0.4438], ["Br", "8j", 0.1346, 0.1782, 0.7661]], "relaxed_in": "r²SCAN+rVV10", "starting_structure": "a calculated one from the Alexandria database"}, "values": {"magnetic_order": "antiferromagnetic", "kind_of_order_is_decided_in_this_method": true, "net_moment_μB_per_formula_unit": 0.0, "site_moments_μB": {"Tc": [2.14, -2.14], "Br1": [0.04, -0.04]}, "with_spin_orbit": {"sizes_of_spin_moments_μB": {"Tc": 2.13}}, "without_it_on_the_same_k_points": {"sizes_of_spin_moments_μB": {"Tc": 2.14}}, "list_of_orders": [{"order": "the ground state's order (spins opposed in all of the Tc–Tc pairs at 6.53 Å and all at 7.44 Å)", "energy_meV_per_magnetic_atom": -12.2}, {"order": "spins opposed in half of the Tc–Tc pairs at 6.53 Å and all at 7.44 Å", "energy_meV_per_magnetic_atom": -8.9}, {"order": "spins opposed in all of the Tc–Tc pairs at 6.53 Å and none at 7.44 Å", "energy_meV_per_magnetic_atom": -8.4}, {"order": "spins opposed in none of the Tc–Tc pairs at 6.53 Å and all at 7.44 Å", "energy_meV_per_magnetic_atom": -4.8}, {"order": "parallel spins", "energy_meV_per_magnetic_atom": 0}]}, "ground_state": {"method": "r²SCAN+rVV10", "program": "dft", "energy_above_hull_meV_per_atom": 51}, "notes_on_the_results": {"notes": ["By their coarse meshes of k-points, the list's energies can be several meV off.", "Spins are opposed in all of the Tc–Tc pairs at 6.51 Å and in all at 7.45 Å. With its spins parallel, the net moment is 3.00 μB per formula unit, which counts the spin outside the spheres too.", "This is the lowest state found from 11 collinear starts. The list's distances and energies, per Tc, are from rougher runs with fewer k-points, on the structure relaxed from parallel spins. With the two compared states relaxed and with the full k-points, this state lies 12.8 meV per Tc below parallel spins. The list leaves out further states, from −4.5 up."]}}